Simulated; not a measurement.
{"material": "an amorphous solid of 15.0% Ga, 20.0% Ge, 65.0% Se by atoms", "nominal_atomic_percent": {"Ga": 15.0, "Ge": 20.0, "Se": 65.0}, "how_its_cells_were_made": "A learned potential (a NEP) cooled 6 melts of about 100 atoms (starting temperature 1200 K) at 0.7 K/ps, under 0.3 GPa, and another, PET-MAD, annealed them. VASP, in r²SCAN+rVV10 without spin, then relaxed each glass's atoms and volume at 0 K. The melts were cooled under a load, which was chosen to bring six trial glasses near their measured densities. So fast a quench leaves more disorder than a real glass has, and the composition may really crystallise or unmix.", "cell": "Number 4 of 6. One cell's values scatter about the glass's.", "atoms_in_the_cell": {"Ga": 16, "Ge": 20, "Se": 66}, "structure": {"method": "A learned potential's quench, last relaxed in r²SCAN+rVV10 by our DFT code.", "cubic_cell_side_angstrom": 14.33, "positions_angstrom": {"Ga": [[1.33, 13.51, 9.5], [3.27, 1.66, 8.66], [9.98, 0.04, 6.85], [4.76, 7.05, 12.77], [12.88, 12.6, 4.81], [2.1, 12.6, 6.53], [2.42, 4.77, 10.81], [7.81, 12.18, 9.48], [3.09, 9.85, 0.06], [10.88, 8.37, 13.99], [6.89, 1.93, 8.68], [10.25, 0.68, 3.18], [5.89, 10.82, 13.35], [10.15, 10.61, 6.46], [1.49, 1.79, 12.16], [1.39, 3.26, 3.53]], "Ge": [[4.38, 11.17, 8.23], [13.38, 4.88, 10.76], [8.13, 7.86, 1.72], [10.48, 3.19, 9.09], [14.02, 9.94, 13.85], [9.57, 8.13, 4.86], [1.68, 6.97, 4.48], [6.56, 5.54, 4.96], [10.2, 11.28, 2.51], [13.2, 4.91, 4.05], [8.27, 7.13, 12.22], [4.17, 7.66, 6.71], [12.22, 2.45, 12.23], [6.58, 3.53, 2.48], [5.41, 12.83, 1.09], [6.2, 4.59, 11.26], [12.43, 2.43, 5.63], [10.15, 10.14, 10.16], [13.3, 11.32, 11.15], [3.88, 0.85, 2.31]], "Se": [[5.03, 8.91, 8.55], [1.14, 10.7, 1.17], [8.71, 0.32, 4.95], [13.09, 7.86, 0.18], [12.62, 1.03, 14.06], [8.55, 10.12, 8.31], [4.4, 12.07, 6.08], [12.35, 9.95, 9.4], [1.99, 11.28, 8.72], [12.22, 11.41, 13.25], [8.18, 5.62, 10.42], [11.82, 5.13, 8.95], [9.73, 13.34, 1.58], [11.54, 12.48, 6.91], [2.14, 1.04, 3.85], [2.72, 8.93, 3.59], [10.16, 2.67, 1.79], [11.32, 8.56, 6.36], [1.41, 0.42, 7.39], [7.31, 3.3, 4.73], [9.39, 10.03, 0.6], [8.0, 2.44, 0.93], [8.71, 10.47, 4.42], [3.04, 7.48, 14.26], [0.67, 6.49, 10.61], [10.38, 8.11, 11.49], [5.51, 12.35, 9.95], [1.84, 7.39, 6.84], [9.29, 11.89, 11.4], [0.16, 3.67, 5.78], [6.1, 2.29, 10.95], [11.82, 1.49, 7.74], [13.8, 3.73, 2.13], [13.97, 2.47, 10.55], [7.83, 7.19, 6.13], [4.83, 8.52, 4.57], [10.17, 7.03, 2.93], [2.51, 3.74, 12.93], [6.09, 5.18, 13.53], [0.47, 0.2, 13.63], [8.56, 0.02, 8.77], [0.7, 11.69, 4.9], [4.99, 5.4, 6.74], [13.67, 7.21, 4.09], [7.04, 12.86, 13.7], [12.31, 4.73, 12.86], [12.63, 0.65, 3.95], [5.77, 13.97, 3.13], [5.22, 10.42, 1.39], [4.45, 6.12, 10.47], [3.33, 13.77, 0.47], [13.4, 13.45, 10.2], [0.78, 9.94, 11.72], [6.15, 5.92, 2.63], [10.21, 1.93, 11.07], [11.07, 4.23, 4.92], [6.5, 8.76, 12.11], [2.85, 5.14, 3.58], [12.38, 10.92, 3.11], [4.49, 2.97, 1.48], [2.98, 0.37, 10.79], [5.14, 1.44, 7.22], [2.16, 3.73, 8.7], [3.77, 10.88, 12.35], [9.28, 6.41, 14.28], [8.5, 3.61, 7.9]]}}, "density": {"method": "The volume that VASP's r²SCAN+rVV10 gave after the learned potential's quench.", "known_error": "It was about 4% under the measured density in 32 chalcogenide glasses and films.", "g_per_cm3": 4.39}, "thermal_conductivity": {"method": "Calculated by the harmonic theory of Allen and Feldman, in r²SCAN+rVV10 without spin, by our plane-wave PAW DFT code. That relaxed the cell's atoms again at its volume, to 0.003 eV/Å, and found its force constants by perturbation theory, at 420 eV and Γ. They were interpolated to 4×4×4 wavevectors, with the long-ranged forces of the Born charges. A mode's diffusivity sums its couplings to the others by the heat flux, and we gave that sum's delta function a Gaussian's standard deviation of 0.43 meV, which is four spacings of the lower half of the modes. The modes have Bose–Einstein statistics, and the structure is frozen at every temperature. Anharmonicity, the long free paths of sound waves, any electrons' heat and a film's interfaces are left out.", "known_error": "It usually reads low, and it failed its check on changes. For about 35 chalcogenide glasses and films at room temperature, it gave a median of about 0.75 of the measured value, and 0.6 to 1.15 for eight in ten. Most bulk selenides read about 0.7, as did Ge₂Sb₂Te₅, the best-measured film, while one laboratory's films and two Te-rich glasses mostly read high. It followed the changes among bulk Ge–Ga–Se glasses, but among like tellurides it did worse than assuming none. Other temperatures are unchecked, and many such glasses soften or crystallise below 600 K.", "at_300_k_w_per_m_k": 0.171, "along_x_y_and_z_at_300_k_w_per_m_k": [0.2, 0.187, 0.126], "by_temperature_w_per_m_k": {"100 K": 0.149, "150 K": 0.161, "200 K": 0.167, "250 K": 0.169, "300 K": 0.171, "400 K": 0.173, "500 K": 0.174, "600 K": 0.174}}, "dielectric_response": {"method": "Perturbation theory in r²SCAN+rVV10 by our DFT code, on one shifted k-point, with the ions' part from the harmonic modes at Γ. One soft mode can dominate that part in a cell.", "known_error": "These weren't checked against measurements, and defect levels in a quenched cell's gap can inflate them. In 99 chalcogenide cells the electronic constant was a median 6% above that of a method in VASP, and the static one 9%.", "electronic_dielectric_constant": 6.41, "static_dielectric_constant": 9.64, "mean_born_charges_e": {"Ga": 2.37, "Ge": 2.44, "Se": -1.31}}, "run_times": ["r²SCAN+rVV10 relaxation, perturbation theory with a field and Allen–Feldman sums in our DFT code (102 atoms): 3,614 s on 16 vCPUs (AMD EPYC)."]}